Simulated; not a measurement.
{"formula": "PtGeS3", "space_group": "C2/m", "property": "band gap", "method": {"name": "HSE06, without phonons or spin–orbit coupling, but for the values that name the coupling", "program": "dft", "known_error": "In our tests on nine compounds of Pd, Pt or Ir without moments, none an oxide, fluoride or chloride, HSE06 missed the measured gap by 0.3 eV on average, either way."}, "notes": ["The change that spin–orbit coupling makes to the gap is from HSE06 made self-consistent with it.", "Coordinates of k are in the reciprocal axes of the conventional cell."], "values": {"band_gap_eV": 2.05, "gap_type": "direct", "valence_top_at": "zone-boundary point k = (0, 0, 0.5)", "conduction_bottom_at": "zone-boundary point k = (0, 0, 0.5)", "least_direct_gap_eV": 2.05, "band_gap_with_spin_orbit_eV": 2.0, "least_direct_gap_with_spin_orbit_eV": 2.0}, "structure": {"cell": {"a": 14.324, "b": 3.479, "c": 9.167, "beta": 109.06}, "sites": [["Pt", "4i", 0.1182, 0, 0.4786], ["Ge", "4i", 0.4184, 0, 0.1928], ["S", "4i", 0.1265, 0, 0.9674], ["S", "4i", 0.3242, 0, 0.3469], ["S", "4i", 0.4164, 0, 0.6994]], "relaxed_in": "r²SCAN+rVV10", "starting_structure": "a calculated one from the Alexandria database"}, "ground_state": {"method": "r²SCAN+rVV10", "program": "dft", "energy_above_hull_meV_per_atom": 52, "band_gap_eV": 1.34, "band_gap_with_spin_orbit_eV": 1.28, "magnetic_order": "none"}, "run_times": {"this_property": ["HSE06 single point with band energies, 2 runs (10 atoms): 15 s (24 k-points, bands at 1 k-point) and 33 s (81 k-points, bands at 8 k-points) on 16 vCPUs (AMD EPYC).", "HSE06+SOC single point with band energies (10 atoms, 24 k-points, bands at 1 k-point): 83 s on 16 vCPUs (AMD EPYC).", "Together these used 35 vCPU-minutes."]}}